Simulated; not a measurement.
{"fragment": "BC", "formula": "BC", "face": "CoAl(110)", "about": "Part of a survey of atoms and small clusters of C, B, Si and P, some with N or O, which a precursor or co-reactant might leave in the thermal atomic layer deposition of CoAl on itself. The slab was cut from the crystal at rev-vdW-DF2's lattice (a = 2.839 Å), and is 6.2 Å thick, with its lowest 50% of atoms held and Al and Co outermost. It's the face that NiAl and RhAl have lowest in rev-vdW-DF2, and its surface energy is 5% above that of CoAl's own lowest, (210), at the middle of the film's range of chemical potentials. In rev-vdW-DF2's tests of this slab with Cl, CO and an adatom, a finer k-mesh than the energies' moved an energy of adsorption by up to 0.02 eV (0.8%), a wider cell (where the site was the same) by 0.006 eV (0.3%), and more held layers by 0.04 eV (1.9%), where the percentages are of those energies' mean size. The clean slab has no moment in rev-vdW-DF2, but r²SCAN+rVV10 has a magnetic state that is 41 meV an atom lower, which isn't used.", "method": "Plane-wave PAW DFT. rev-vdW-DF2 made the structures and vibrations, from starts that learned potentials proposed, and r²SCAN+rVV10, optB88-vdW and RPBE are single points on those structures. optB88-vdW is close kin to rev-vdW-DF2, so their agreement shows little, and RPBE has no dispersion, so it binds large fragments too weakly. A star marks what is adsorbed. Each fragment is alone in its cell on a clean face, where a film that grows is crowded and rough. Energies are electronic, with no zero-point energy unless they say so. The slab is Al32Co32, with its lowest 32 atoms held, in a cell of 0.91 nm² by 20 Å, with a dipole correction. Its k-mesh is 2×2 shifted for structures and 3×3 shifted for energies, which are extrapolated from a Gaussian smearing of 0.2 eV. Each energy had a search for lower electronic states. rev-vdW-DF2's also tested for a magnet, and the other methods have spin only where it found one. Free molecules and solids were relaxed in rev-vdW-DF2 too, in cells and meshes of their own, and each method has one cutoff for them and the slab. Atoms count as bonded within 1.22 times the sum of their covalent radii plus 0.1 Å, and hollows of different stacking aren't told apart. Wavenumbers are with the slab held still, so by the reduced mass the stretch of a bond to one of its atoms is too low, by up to about half where that atom is much the lighter.", "search": "The learned potential PET-MAD relaxed 40 starts, which were made by docking it at random sites. It then tried 16 changes to the lowest. Another learned potential relaxed 48 more starts. DFT relaxed 3 of the proposed structures.", "known_errors": ["Against 9 binding energies of H, O and small molecules on Ru, Rh and Ir, derived from measurements, the mean absolute error was 0.33 eV (29% of the mean size) in rev-vdW-DF2, 0.49 (43%) in r²SCAN+rVV10, 0.33 (29%) in optB88-vdW and 0.29 (25%) in RPBE. In rev-vdW-DF2, all of them were too strong. RPBE's error is mostly that of NH₃ and two alkanes, which it binds too weakly or not at all. In rev-vdW-DF2, 7 differences between them of over 0.2 eV (0.61 on average) were 25% off, and 100% had the right sign. So rev-vdW-DF2 missed our pass mark (0.2 eV and 25%, with differences under 50% off and 85% right in sign). Trends between faces are barely tested. No measured case had a halogen, a precursor or a large ligand, or was on Mo or a compound.", "No measured case had B, Si, P, a bare cluster or a C–C scission, and the error in an energy of formation grows with each atom.", "A random 75 early fragments were searched again, about three times as hard and from another seed. In rev-vdW-DF2 that found a state over 0.1 eV lower (3% of a mean formation energy) in 6 of them, by at most 0.8 eV. The larger ones among them had had about 50 to 65 starts on PET-MAD, where later ones have 112."], "formation_energy_eV": {"reaction": "BH3(g) + CH4(g) → BC* + 3.5 H2(g)", "rev-vdW-DF2": 1.22, "r²SCAN+rVV10": 1.3, "optB88-vdW": 1.32, "RPBE": 1.79, "range": "0.57 eV, 40% of their mean size (0.10 eV without RPBE)", "signs": "agree"}, "in_rev-vdW-DF2": {"bonded": "B to 1 Al and 2 Co; C to 2 Al and 1 Co", "bonds_to_the_slab_Å": {"B1–Co(s)": [1.92, 2.01], "B1–Al(s)": [2.19], "C2–Co(s)": [1.92], "C2–Al(s)": [1.99, 2.12]}, "own_bonds_Å": {"B1–C2": 1.48}, "bader_charge_e": -1.6, "bader_charges_e": {"B1": 0.46, "C2": -2.06}, "work_function_eV": {"clean": 5.0, "with_it": 5.13}, "d_band_centre_of_the_bonded_atoms_when_clean_eV": -0.72, "largest_move_of_a_slab_atom_Å": 0.22, "wavenumbers_cm-1": "323 398 432 480 555 1151", "poses_and_their_eV_above_it_on_the_structures_mesh": [["B to 1 Al and 2 Co; C to 2 Al and 1 Co", 0.0], ["B to 2 Al and 1 Co; C to 2 Al and 1 Co", 0.08], ["B to 2 Al and 1 Co; C to 1 Al and 2 Co", 0.27]], "structure_Å": "B1 0.00 0.00 1.16; C2 0.04 1.47 1.21; Al(s) -1.58 0.93 -0.04; Co(s) -0.49 -1.36 -0.11; Co(s) 1.16 0.87 -0.23; Al(s) 0.23 3.19 0.21"}, "run_times": ["a search for a fragment's poses with the learned potential PET-MAD (66 atoms): 68 s on 16 vCPUs (AMD EPYC).", "relaxations with a learned potential, and not DFT (66 atoms): 6 s on one shared H100.", "rev-vdW-DF2 relaxation of a slab, 4 runs (64 to 66 atoms): 17 to 99 s each on 16 vCPUs (AMD EPYC, Intel Xeon).", "rev-vdW-DF2 single point on a slab, with a search for lower electronic states, 4 runs (64 to 66 atoms): 13 to 406 s each on 16 vCPUs (AMD EPYC, Intel Xeon).", "r²SCAN+rVV10 single point on a slab, with a search for lower electronic states, 2 runs (64 to 66 atoms): 79 to 202 s each on 16 vCPUs (AMD EPYC, Intel Xeon).", "optB88-vdW single point on a slab, with a search for lower electronic states, 2 runs (64 to 66 atoms): 28 to 88 s each on 16 vCPUs (AMD EPYC, Intel Xeon).", "RPBE single point on a slab, with a search for lower electronic states, 2 runs (64 to 66 atoms): 15 to 27 s each on 16 vCPUs (AMD EPYC).", "rev-vdW-DF2 force constants of an adsorbate by finite differences in the DFT code (66 atoms): 117 s on 16 vCPUs (Intel Xeon)."]}